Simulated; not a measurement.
{"reaction": "SiCl3(NHEt) → SiHCl3 + HN=CHMe", "what": "β-Hydride elimination from NHEt in trichloro(ethylamino)silane, in the gas", "ligands": {"NHEt": "ethylamido"}, "about": "Each species is calculated as one uncharged molecule in vacuum, in its lowest form found, whatever its form in a real solid, liquid or vapour. Molecules are chosen to fill series, and some have never been made.", "series": ["β-Hydride elimination from NHEt in MCl3(NHEt), in the gas", "β-Hydride elimination from X in SiCl3X, in the gas", "β-Hydride elimination from NHEt in Si(NHEt)Z3, in the gas"], "method": {"program": "The DFT code, in Gaussian basis sets, with all electrons and scalar relativity (X2C).", "structures": "Shapes, conformers and spins were searched with the learned potential OrbMol-v2. The lowest few of each spin were then relaxed in PBE0-D3(BJ), which also gave the harmonic vibrations. That used x2c-TZVPPall on C and H, and the energies' basis on other atoms.", "energies": "Single points on those structures, each with a search for lower electronic states, in x2c-TZVPPall (quadruple zeta from K on) with added diffuse functions, and with no counterpoise correction. Open shells are unrestricted, and so is a singlet where that lowers it. Each species has the spin that is lowest in ωB97M-V, which is the main method. ωB97M(2) is a double hybrid.", "CCSD(T)": "On restricted Hartree–Fock orbitals, in x2c-TZVPPall, plus MP2's change on going to x2c-QZVPPall with added diffuse functions. Hf to Hg instead have cc-pwCVTZ-PP and cc-pwCVQZ-PP, with core potentials. The valence is correlated, with any shells just under it, and the rest is frozen. It isn't extrapolated to a complete basis.", "thermal_terms": "An ideal gas at 1 bar, of rigid rotors with PBE0-D3(BJ)'s unscaled harmonic vibrations. The entropy of modes under about 100 cm⁻¹ is damped by Grimme's formula. Only one conformer counts, so entropies and free energies of floppy molecules are rough. All the methods share these terms, and the spin–orbit shift.", "charges_and_bond_orders": "Intrinsic charges and spin populations come from the DFT code's own form of intrinsic atomic orbitals, and bond orders are Wiberg–Mayer indices in similar orbitals.", "spin_orbit_coupling": "Only degenerate radicals' first-order lowering is counted, from their PBE0 orbitals, or for a free atom from the DFT code's built-in PBE atom."}, "check_against_measurements": "This kind of step is unchecked, as the check had no such case. On 16 measured enthalpies of reductive elimination (of H2, CH4, SiH4 or a halogen, mostly from groups 13 and 14), ωB97M-V is off by a mean of 11 kJ/mol (3.7%), and passes the marks that were set beforehand.", "check_of_the_search": "Of 139 random reactions that were searched again, with 2.5 times the effort and other random starts, 0 of 263 species and 2 of 32 saddles came out over 4 kJ/mol lower. The largest fall in a barrier was 41 kJ/mol (13%). The reaction enthalpies moved by a mean of 0.1 kJ/mol (0.04%). That leaves out 1 whose repeat hadn't ended.", "products_less_reactants": {"enthalpy_at_298_K_kJ_per_mol": {"ωB97M-V": 165.6, "PBE0-D3(BJ)": 172.8, "r²SCAN-D4": 165.9, "ωB97M(2)": 165.3, "CCSD(T)": 161.7}, "agreement": "The 5 values agree on its sign. They span 11 kJ/mol, or 7% of ωB97M-V's.", "its_parts_kJ_per_mol": {"ωB97M-V electronic energy": 181.4, "spin–orbit shift": 0.0, "PBE0-D3(BJ) zero-point energy": -16.2, "heating to 298 K": 0.4}, "PBE0-D3(BJ)_entropy_at_298_K_J_per_mol_K": 157, "ωB97M-V_Gibbs_energy_at_1_bar_kJ_per_mol": {"298 K": 119, "500 K": 85, "700 K": 52}, "D3(BJ)_dispersion's_part_of_PBE0's_value_kJ_per_mol": 13.7}, "barrier": {"path": "One step, in the reactant's spin, in which a hydrogen moves from the ligand's β carbon to the centre, through a four-membered ring. No other mechanism was searched, and one may be faster.", "search": "It's the lowest found in 16 tries with the learned potential OrbMol-v2, refined in PBE0-D3(BJ). Only the potential's own saddle, which lies close by, was followed downhill to both sides.", "check_against_measurements": "This reaction counts as unchecked, as the check had too few cases like it. A check on 9 measured activation energies (of β-hydride elimination from alkyls of B, Al and Ga, and of the decay of SiH4, Si2H6 and GeH4) missed its marks, as only 5 gave a saddle in PBE0. With ωB97M-V added for such saddles, 9 of the same cases give one, and ωB97M-V is off by a mean of 10 kJ/mol (6.3%), and most on Si2H6, whose saddle lies under its products. Its changes between like molecules are 83% off, and too few are clear for a verdict.", "from_the_separate_reactants_to_the_saddle_without_tunnelling": {"enthalpy_at_298_K_kJ_per_mol": {"ωB97M-V": 297.2, "PBE0-D3(BJ)": 286.7, "r²SCAN-D4": 278.6, "ωB97M(2)": 303.2, "CCSD(T)": 305.2}, "agreement": "The 5 values agree on its sign. They span 27 kJ/mol, or 9% of ωB97M-V's.", "its_parts_kJ_per_mol": {"ωB97M-V electronic energy": 311.9, "spin–orbit shift": 0.0, "PBE0-D3(BJ) zero-point energy": -13.4, "heating to 298 K": -1.3}, "PBE0-D3(BJ)_entropy_at_298_K_J_per_mol_K": -10, "ωB97M-V_Gibbs_energy_at_1_bar_kJ_per_mol": {"298 K": 300, "500 K": 302, "700 K": 305}, "D3(BJ)_dispersion's_part_of_PBE0's_value_kJ_per_mol": -1.3}, "saddle_in_PBE0-D3(BJ)": {"imaginary_wavenumber_cm⁻¹": 595, "breaking": [{"bond": "C–H", "length_Å": 1.878, "order": 0.19}, {"bond": "Si–N", "length_Å": 1.819, "order": 0.6}], "forming": [{"bond": "Si–H", "length_Å": 1.607, "order": 0.55}], "moving_hydrogen's_intrinsic_charge_e": -0.21, "centre's_intrinsic_charge_e": 1.11, "atoms_Å": "Si 0.000 0.000 0.000; Cl -1.851 -0.746 -0.719; Cl 0.832 0.356 -1.873; Cl -0.855 1.374 1.316; C 2.161 -1.409 2.637; C 1.665 -1.244 1.260; N 0.439 -1.539 0.865; H 2.785 -0.552 2.897; H 1.354 -1.509 3.361; H 2.809 -2.291 2.675; H 1.391 0.503 0.628; H 2.410 -1.109 0.484; H -0.209 -1.896 1.555"}}, "rates": {"method": "Transition-state theory for this one path, with no tunnelling or recrossing. It's capped where the step or its reverse would outrun the collisions of hard spheres 5 Å across. It's the forward rate alone, in the high-pressure limit, so a small molecule at a reactor's pressure can be far slower, and a surface far faster. The rates aren't checked against measurements, and an error of 10 kJ/mol changes one 8-fold at 300 °C. The methods share their entropies, whose error can be tenfold too, and isn't in the spread.", "200 °C": {"log10_of_the_rate_per_s": {"ωB97M-V": -20.4, "PBE0-D3(BJ)": -19.2, "r²SCAN-D4": -18.3, "ωB97M(2)": -21.0, "CCSD(T)": -21.2}, "spread_across_methods_in_powers_of_ten": 2.9, "in_ωB97M-V": {"set_by": "the saddle", "ΔH_kJ_per_mol": 297, "log10_of_the_prefactor_of_exp(−ΔH/RT)_per_s": 12.4}}, "300 °C": {"log10_of_the_rate_per_s": {"ωB97M-V": -14.6, "PBE0-D3(BJ)": -13.6, "r²SCAN-D4": -12.9, "ωB97M(2)": -15.1, "CCSD(T)": -15.3}, "spread_across_methods_in_powers_of_ten": 2.4, "in_ωB97M-V": {"set_by": "the saddle", "ΔH_kJ_per_mol": 296, "log10_of_the_prefactor_of_exp(−ΔH/RT)_per_s": 12.5}}, "400 °C": {"log10_of_the_rate_per_s": {"ωB97M-V": -10.5, "PBE0-D3(BJ)": -9.7, "r²SCAN-D4": -9.0, "ωB97M(2)": -10.9, "CCSD(T)": -11.1}, "spread_across_methods_in_powers_of_ten": 2.1, "in_ωB97M-V": {"set_by": "the saddle", "ΔH_kJ_per_mol": 296, "log10_of_the_prefactor_of_exp(−ΔH/RT)_per_s": 12.5}}}, "species": [{"species": "SiCl3(NHEt)", "name": "trichloro(ethylamino)silane", "formula": "C2H6Cl3NSi", "spin": "singlet", "starts_relaxed": {"by the learned potential": 24, "by DFT, until clearly higher": 3}, "in_PBE0-D3(BJ)": {"bonds_to_the_centre": [{"ligand": "Cl", "count": 2, "distances_Å": {"Si–Cl": 2.033}, "bond_order": 0.9, "relaxed_force_constant_N_per_m": 295, "ligand's_intrinsic_charge_e": -0.3}, {"ligand": "Cl", "count": 1, "distances_Å": {"Si–Cl": 2.045}, "bond_order": 0.86, "relaxed_force_constant_N_per_m": 271, "ligand's_intrinsic_charge_e": -0.32}, {"ligand": "NHEt", "count": 1, "distances_Å": {"Si–N": 1.676}, "bond_order": 0.91, "relaxed_force_constant_N_per_m": 492, "ligand's_intrinsic_charge_e": -0.3}], "angles_degrees": {"Cl–Si–Cl": [105, 109, 110], "Cl–Si–N": [108, 111, 113]}, "centre's_charge_e": {"intrinsic": 1.24, "Bader": 3.02}, "dipole_moment_D": 2.7, "highest_filled_level_eV": -7.61, "orbital_gap_eV": 7.2, "zero_point_energy_kJ_per_mol": 233.4, "entropy_at_298_K_J_per_mol_K": 420, "strongest_harmonic_infrared_bands_[cm⁻¹,km/mol]": [[586, 200], [615, 178], [1165, 136], [1435, 82], [3043, 50]], "atoms_Å": "Si 0.000 0.000 0.000; Cl -1.738 -0.931 -0.492; Cl 0.767 0.962 -1.626; Cl -0.396 1.473 1.362; C 2.508 -0.996 2.575; C 2.399 -0.913 1.064; N 1.056 -1.168 0.574; H 3.532 -0.803 2.900; H 1.850 -0.266 3.050; H 2.225 -1.989 2.931; H 2.699 0.082 0.724; H 3.095 -1.614 0.594; H 0.692 -2.088 0.764"}}, {"species": "SiHCl3", "name": "trichlorosilane (TCS)", "formula": "HCl3Si", "spin": "singlet", "starts_relaxed": {"by the learned potential": 16, "by DFT, until clearly higher": 3}, "in_PBE0-D3(BJ)": {"bonds_to_the_centre": [{"ligand": "H", "count": 1, "distances_Å": {"Si–H": 1.468}, "bond_order": 0.87, "relaxed_force_constant_N_per_m": 304, "ligand's_intrinsic_charge_e": -0.12}, {"ligand": "Cl", "count": 3, "distances_Å": {"Si–Cl": 2.03}, "bond_order": 0.91, "relaxed_force_constant_N_per_m": 300, "ligand's_intrinsic_charge_e": -0.3}], "angles_degrees": {"Cl–Si–Cl": [109, 110], "Cl–Si–H": [109]}, "centre's_charge_e": {"intrinsic": 1.02, "Bader": 2.89}, "dipole_moment_D": 0.8, "highest_filled_level_eV": -9.41, "orbital_gap_eV": 8.99, "zero_point_energy_kJ_per_mol": 37.0, "entropy_at_298_K_J_per_mol_K": 315, "strongest_harmonic_infrared_bands_[cm⁻¹,km/mol]": [[248, 6], [493, 23], [600, 275], [796, 242], [2303, 48]], "atoms_Å": "Si 0.000 0.000 0.000; H 1.067 -0.808 -0.602; Cl 0.618 1.927 0.159; Cl -0.438 -0.725 1.845; Cl -1.654 -0.085 -1.173"}}, {"species": "HN=CHMe", "name": "ethanimine", "formula": "C2H5N", "smiles": "CC=N", "spin": "singlet"}], "run_times": ["search over shapes, conformers and spins, with the learned potential OrbMol-v2, 3 runs (5 to 13 atoms): 26 to 63 s each on 4 vCPUs (AMD EPYC).", "PBE0-D3(BJ) relaxations and vibrations, in the DFT code (13 atoms): 173 s on 8 vCPUs (AMD EPYC).", "single points in four functionals, with PBE0's charges and bond orders, in the DFT code, 2 runs (13 atoms): 56 to 73 s each on 8 vCPUs (AMD EPYC).", "PBE0-D3(BJ) relaxations and vibrations, in the DFT code, 2 runs (5 to 8 atoms): 60 to 80 s each on 4 vCPUs (AMD EPYC).", "single points in four functionals, with PBE0's charges and bond orders, in the DFT code, 2 runs (5 to 8 atoms): 18 to 29 s each on 4 vCPUs (AMD EPYC).", "CCSD(T) in a triple-zeta basis, and MP2 in a quadruple-zeta one, in the DFT code, 2 runs (13 atoms): 111 to 116 s each on 16 vCPUs (AMD EPYC).", "CCSD(T) in a triple-zeta basis, and MP2 in a quadruple-zeta one, in the DFT code, 2 runs (5 to 8 atoms): 10 to 14 s each on 8 vCPUs (AMD EPYC).", "search for the saddle point, with the learned potential OrbMol-v2 (13 atoms): 159 s on 4 vCPUs (AMD EPYC).", "PBE0-D3(BJ) saddle search and vibrations, in the DFT code (13 atoms): 107 s on 8 vCPUs (AMD EPYC)."]}